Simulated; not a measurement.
{"material": "amorphous SiO₂/largely crystalline HfO₂ with an oxide layer of 50% In and 50% Zr", "family": "dipole layers between amorphous silica and largely crystalline hafnia", "design": {"dopant": "Zr", "codopant": "In", "share": 50}, "added_cations_1e14_per_cm2": {"In": 3.63, "Zr": 3.63}, "method": "Learned potentials made this structure. NEP89 quenched the two films, and PET-MAD relaxed them, and then, with every mass set to 25 u, melted the middle of the stack at 5000 K, held it at 3200 K for 4.5 ps, cooled it to 1400 K in 9 ps and then to 100 K, and relaxed it. r²SCAN at 500 eV (PAW, Γ point, dipole correction) then relaxed it for up to 12 steps, towards 0.12 eV/Å. Atoms tagged 0 stayed where the potentials put them, and those tagged 2 moved as one body. The undoped stacks' and crystalline oxides' values were calculated beforehand in the DFT code, with the same PAW files. A threshold shift is the vacuum step of a blank, which is the same stack with a layer of HfO₂, less this stack's.", "check_against_measurements": "This method missed its check: for six elements, differences between mean shifts were 0.32 V off, where 0.25 was allowed and predicting no change gives 0.44. That supports a large change's direction, and not its size. The other quantities are unchecked. No measured shift was compared for In. No measured shift was compared for Zr.", "limits": "There is no silicon channel, gate metal or fixed charge, and the layer was put at the interface by hand. The potentials have no explicit long-range electrostatics. PET-MAD's energies favour large dipoles more than r²SCAN's do, so it probably exaggerates differences between layers. The slab's free faces can set its gap. The melt's height is fixed by an assumed volume for each oxide, which the added thickness mostly repeats.", "note": "This is one small glass. Its step scatters from glass to glass by 0.6 to 1.2 V, depending on the layer, so only the mean of many is a prediction. A state's shares are as the DFT code divides it among the atoms, and another division would give other shares.", "zero_of_the_shifts": "The blank only adds HfO₂ to HfO₂, which should shift nothing, yet its vacuum step lies 0.26 ± 0.05 V from that of the stack with no layer, for an unknown cause. So the zero of these shifts is unsure by about that much, and those from the blank were mostly more negative than the measured ones. This layer's mean shift is negative from the blank and positive from the stack with no layer, so the calculation doesn't show which way it moves a threshold.", "threshold_shift_of_all_cells_V": {"mean": -0.121, "standard_error": 0.066, "cells": 128, "mean_from_the_stack_with_no_layer": 0.144}, "r2SCAN": {"vacuum_step_hafnia_less_silica_eV": -2.009, "slab_gap_eV": 3.503, "highest_filled_state_shares": {"O": 0.96, "Si": 0.03, "Hf": 0.0, "In": 0.01, "Zr": 0.0}, "lowest_empty_state_shares": {"O": 0.53, "Si": 0.01, "Hf": 0.07, "In": 0.34, "Zr": 0.05}, "threshold_shift_V": 0.67, "largest_force_left_eV_per_angstrom": 0.106, "dopants": {"In": {"effective_coordination_number": 4.48, "oxygen_bond_angstrom": 2.131, "share_of_its_oxygens_on_Si": 0.31, "share_of_its_oxygens_on_Hf": 0.69}, "Zr": {"effective_coordination_number": 5.0, "oxygen_bond_angstrom": 2.056, "share_of_its_oxygens_on_Si": 0.26, "share_of_its_oxygens_on_Hf": 0.58}}, "Si_O_Si_bridges": 41, "oxygens_on_one_Si": 14, "O_O_bonds": 0}, "structure_from_the_learned_potentials": {"cell_angstrom": [10.5, 10.5, 30.0], "elements": "O Si O O O O Si O O O Si O O O Si O O Si O Si O Si O O O Si O Si Si O Si Si O O O O Si O O O O O Si O O O O O Si Si Si Si O O O O O O O O Si O O Si Si Si O O Si O Si O Hf O O O Hf Hf Hf O O O Hf Hf O O O Hf Hf O O Hf O O O O Hf O O Hf Hf Hf O O O O O O Hf O Hf O O O O O Hf O Hf Hf O Hf O Hf O O O O O O Hf O Hf O O O O O Hf Hf O O O O In Zr In In O Zr O O In O O O O O O O Zr O O O Zr O", "tags": "1010111101100101101110101000101111011100001000010010101001000001011011002222222111221221121211111221122211222111212121212121212122112212121112111111111111111111111111", "positions_angstrom": [[1.088, 4.408, 15.436], [9.276, 6.598, 9.18], [0.031, 9.148, 12.68], [2.996, 5.014, 5.463], [9.35, 2.245, 10.468], [7.786, 1.748, 15.626], [3.037, 6.34, 12.967], [10.005, 4.344, 11.547], [1.563, 6.036, 7.194], [8.785, 6.37, 10.668], [1.663, 9.112, 12.336], [9.256, 2.443, 7.748], [2.486, 1.594, 9.188], [10.06, 1.02, 13.725], [8.118, 1.306, 7.637], [8.584, 0.127, 11.461], [3.062, 6.711, 14.539], [5.619, 5.34, 8.734], [4.18, 0.79, 11.226], [2.969, 0.398, 10.235], [1.662, 2.667, 20.364], [3.418, 9.474, 7.717], [4.236, 3.145, 12.087], [8.483, 7.932, 8.662], [9.007, 4.6, 16.123], [4.455, 5.193, 6.166], [5.246, 6.572, 5.804], [1.819, 4.564, 6.531], [1.343, 3.57, 16.754], [4.248, 5.209, 7.824], [5.139, 1.765, 12.088], [0.176, 3.199, 10.605], [2.216, 7.546, 12.173], [2.334, 4.895, 12.686], [0.328, 7.123, 9.127], [6.692, 7.4, 11.964], [9.372, 10.339, 12.881], [1.525, 2.772, 11.422], [0.644, 3.569, 9.035], [4.739, 2.2, 7.88], [10.146, 8.079, 6.753], [4.772, 8.794, 7.142], [4.182, 3.781, 17.226], [6.522, 4.073, 8.215], [7.016, 1.912, 6.603], [3.622, 9.763, 9.32], [6.17, 6.789, 8.262], [6.645, 1.919, 11.453], [5.922, 2.996, 7.124], [5.887, 7.631, 6.889], [7.957, 1.391, 10.604], [8.675, 8.676, 7.236], [5.26, 1.11, 13.598], [8.685, 10.321, 7.285], [1.788, 10.12, 11.048], [0.257, 4.085, 6.428], [2.465, 3.141, 7.052], [4.296, 5.41, 16.938], [2.119, 8.528, 7.57], [7.323, 1.287, 9.051], [10.026, 3.853, 7.881], [3.101, 0.407, 6.984], [5.366, 3.873, 5.864], [6.008, 5.96, 11.762], [0.922, 7.451, 7.633], [8.811, 5.355, 11.919], [7.24, 4.879, 12.122], [9.201, 5.213, 8.281], [2.64, 3.295, 12.53], [5.449, 5.451, 10.318], [3.167, 1.871, 7.732], [7.318, 8.254, 6.399], [9.64, 2.464, 23.007], [8.285, 9.467, 24.468], [3.035, 5.963, 24.478], [8.285, 5.963, 24.469], [9.653, 5.962, 23.0], [6.984, 4.211, 24.106], [9.653, 9.465, 22.999], [6.816, 6.124, 20.296], [9.469, 9.408, 20.876], [6.981, 9.499, 20.072], [1.738, 7.713, 24.107], [6.99, 7.714, 24.099], [9.102, 7.67, 18.783], [8.227, 0.727, 22.517], [5.835, 2.466, 24.535], [0.06, 2.451, 19.21], [7.975, 7.787, 20.487], [2.977, 4.206, 22.526], [6.862, 9.962, 16.991], [1.73, 0.715, 24.114], [2.861, 2.966, 16.745], [9.152, 0.889, 18.922], [1.622, 0.014, 15.894], [8.868, 7.463, 15.376], [3.103, 0.659, 14.718], [0.583, 2.464, 24.537], [5.506, 4.211, 22.722], [3.075, 0.834, 20.311], [0.146, 6.016, 18.975], [4.401, 5.964, 23.005], [0.257, 4.211, 22.724], [5.845, 5.969, 24.527], [3.605, 9.476, 20.969], [1.256, 0.504, 19.341], [2.989, 7.716, 22.523], [5.505, 0.718, 22.723], [4.388, 2.465, 23.014], [4.175, 0.327, 18.761], [4.972, 9.412, 17.663], [4.175, 5.924, 20.807], [5.846, 9.462, 24.529], [8.119, 9.811, 13.864], [5.516, 7.715, 22.711], [6.905, 2.536, 20.222], [6.984, 0.716, 24.106], [4.118, 2.465, 20.952], [4.4, 9.465, 23.007], [6.526, 0.24, 15.079], [3.026, 2.466, 24.495], [2.921, 7.637, 20.392], [8.228, 4.205, 22.518], [7.908, 4.261, 20.258], [0.594, 5.967, 24.531], [9.416, 6.086, 20.809], [3.034, 9.467, 24.479], [6.918, 4.637, 18.244], [0.257, 0.718, 22.724], [2.976, 0.727, 22.528], [2.96, 4.165, 20.439], [6.166, 7.383, 17.456], [1.732, 4.211, 24.114], [8.277, 2.466, 24.486], [1.678, 5.861, 20.263], [0.267, 7.714, 22.714], [1.28, 4.331, 18.214], [8.24, 7.716, 22.513], [7.839, 0.842, 20.446], [5.376, 5.987, 18.806], [9.388, 2.462, 20.905], [0.593, 9.461, 24.53], [4.226, 4.066, 18.862], [4.334, 7.778, 19.042], [7.662, 7.712, 13.709], [10.366, 9.628, 19.061], [8.079, 8.291, 17.01], [1.581, 8.536, 16.622], [4.657, 0.176, 15.943], [4.886, 6.871, 15.478], [9.254, 6.082, 13.301], [1.354, 8.168, 19.094], [9.921, 0.894, 15.776], [2.529, 2.345, 13.838], [2.626, 9.743, 13.474], [6.355, 5.423, 15.226], [3.643, 8.303, 16.588], [9.479, 4.246, 19.024], [0.282, 2.336, 17.055], [5.38, 2.944, 16.609], [10.137, 5.807, 15.23], [0.523, 6.744, 16.933], [9.944, 9.595, 17.026], [4.649, 6.084, 12.691], [7.12, 3.947, 16.306], [6.007, 8.456, 14.835]]}, "structure_after_r2SCAN": {"cell_angstrom": [10.5, 10.5, 30.0], "elements": "O Si O O O O Si O O O Si O O O Si O O Si O Si O Si O O O Si O Si Si O Si Si O O O O Si O O O O O Si O O O O O Si Si Si Si O O O O O O O O Si O O Si Si Si O O Si O Si O Hf O O O Hf Hf Hf O O O Hf Hf O O O Hf Hf O O Hf O O O O Hf O O Hf Hf Hf O O O O O O Hf O Hf O O O O O Hf O Hf Hf O Hf O Hf O O O O O O Hf O Hf O O O O O Hf Hf O O O O In Zr In In O Zr O O In O O O O O O O Zr O O O Zr O", "tags": "1010111101100101101110101000101111011100001000010010101001000001011011002222222111221221121211111221122211222111212121212121212122112212121112111111111111111111111111", "positions_angstrom": [[0.894, 4.764, 15.396], [9.276, 6.598, 9.18], [-0.084, 9.347, 12.692], [2.996, 5.014, 5.463], [9.274, 2.338, 10.466], [7.575, 2.098, 15.495], [2.903, 6.509, 12.854], [9.909, 4.425, 11.554], [1.563, 6.036, 7.194], [8.673, 6.399, 10.623], [1.536, 9.262, 12.309], [9.256, 2.443, 7.748], [2.486, 1.594, 9.188], [9.908, 1.308, 13.59], [8.118, 1.306, 7.637], [8.463, 0.213, 11.43], [2.88, 6.924, 14.412], [5.619, 5.34, 8.734], [4.144, 0.852, 11.206], [2.958, 0.411, 10.214], [1.119, 3.1, 20.3], [3.418, 9.474, 7.717], [4.127, 3.284, 11.956], [8.483, 7.932, 8.662], [8.764, 4.921, 16.049], [4.455, 5.193, 6.166], [5.246, 6.572, 5.804], [1.819, 4.564, 6.531], [1.091, 3.927, 16.724], [4.248, 5.209, 7.824], [5.053, 1.927, 11.992], [0.097, 3.282, 10.604], [2.058, 7.706, 12.085], [2.234, 5.057, 12.567], [0.328, 7.123, 9.127], [6.568, 7.548, 11.832], [9.256, 10.539, 12.856], [1.439, 2.859, 11.41], [0.644, 3.569, 9.035], [4.739, 2.2, 7.88], [10.146, 8.079, 6.753], [4.772, 8.794, 7.142], [3.906, 4.161, 17.126], [6.522, 4.073, 8.215], [7.016, 1.912, 6.603], [3.622, 9.763, 9.32], [6.17, 6.789, 8.262], [6.566, 2.085, 11.375], [5.922, 2.996, 7.124], [5.887, 7.631, 6.889], [7.883, 1.489, 10.585], [8.675, 8.676, 7.236], [5.156, 1.363, 13.52], [8.685, 10.321, 7.285], [1.717, 10.22, 11.004], [0.257, 4.085, 6.428], [2.465, 3.141, 7.052], [3.983, 5.777, 16.771], [2.119, 8.528, 7.57], [7.323, 1.287, 9.051], [10.026, 3.853, 7.881], [3.101, 0.407, 6.984], [5.366, 3.873, 5.864], [5.907, 6.083, 11.725], [0.922, 7.451, 7.633], [8.718, 5.453, 11.916], [7.137, 5.035, 12.192], [9.201, 5.213, 8.281], [2.556, 3.462, 12.451], [5.419, 5.456, 10.309], [3.167, 1.871, 7.732], [7.318, 8.254, 6.399], [9.028, 2.945, 22.798], [7.673, 9.949, 24.258], [2.422, 6.444, 24.268], [7.673, 6.444, 24.26], [9.041, 6.444, 22.791], [6.371, 4.692, 23.897], [9.041, 9.946, 22.789], [6.303, 6.568, 20.165], [8.866, 9.887, 20.666], [6.404, 9.941, 19.775], [1.126, 8.194, 23.898], [6.378, 8.195, 23.889], [8.665, 8.105, 18.614], [7.614, 1.209, 22.308], [5.223, 2.947, 24.326], [-0.406, 2.864, 19.077], [7.44, 8.249, 20.267], [2.365, 4.687, 22.317], [6.577, 10.342, 16.941], [1.118, 1.197, 23.905], [2.59, 3.298, 16.738], [8.668, 1.336, 18.725], [1.324, 0.393, 15.818], [8.595, 7.722, 15.253], [2.867, 0.881, 14.674], [-0.03, 2.945, 24.327], [4.894, 4.692, 22.513], [2.568, 1.295, 20.112], [-0.334, 6.441, 18.821], [3.788, 6.445, 22.795], [-0.355, 4.692, 22.515], [5.233, 6.45, 24.318], [3.106, 9.946, 20.776], [0.75, 0.955, 19.183], [2.377, 8.197, 22.314], [4.892, 1.199, 22.513], [3.776, 2.946, 22.804], [3.704, 0.761, 18.593], [4.656, 9.854, 17.604], [3.624, 6.376, 20.609], [5.234, 9.943, 24.319], [8.002, 10.074, 13.861], [4.903, 8.196, 22.501], [6.395, 2.982, 19.949], [6.371, 1.198, 23.897], [3.57, 2.941, 20.739], [3.788, 9.946, 22.797], [6.333, 0.564, 15.001], [2.414, 2.948, 24.286], [2.434, 8.114, 20.197], [7.615, 4.686, 22.309], [7.434, 4.703, 20.036], [-0.019, 6.448, 24.322], [8.867, 6.541, 20.615], [2.422, 9.948, 24.269], [6.559, 5.129, 18.095], [-0.356, 1.199, 22.514], [2.363, 1.208, 22.319], [2.406, 4.624, 20.187], [5.77, 7.795, 17.347], [1.12, 4.692, 23.904], [7.665, 2.947, 24.277], [1.148, 6.378, 20.123], [-0.345, 8.196, 22.505], [0.99, 4.706, 18.191], [7.628, 8.197, 22.304], [7.301, 1.293, 20.206], [4.91, 6.427, 18.681], [8.815, 2.928, 20.702], [-0.02, 9.942, 24.321], [3.862, 4.523, 18.745], [3.884, 8.218, 18.879], [7.433, 7.987, 13.578], [9.852, 10.088, 18.864], [7.7, 8.622, 16.784], [1.267, 8.942, 16.614], [4.446, 0.566, 15.872], [4.612, 7.286, 15.393], [9.176, 6.29, 13.221], [0.936, 8.7, 18.891], [9.657, 1.295, 15.636], [2.442, 2.599, 13.814], [2.469, 9.9, 13.468], [6.132, 5.871, 15.118], [3.341, 8.747, 16.415], [9.074, 4.683, 18.849], [-0.02, 2.733, 16.964], [5.132, 3.348, 16.532], [9.92, 6.117, 15.15], [0.209, 7.119, 16.858], [9.566, 9.989, 16.851], [4.511, 6.284, 12.576], [6.839, 4.374, 16.174], [5.828, 8.819, 14.737]]}, "run_times": ["melt and quench of 2 cells with the learned potential PET-MAD, 64 runs (166 atoms): 2,356 to 4,833 s each on 4 vCPUs (AMD EPYC, Intel Xeon).", "r²SCAN relaxation, 128 runs (166 atoms): 92 to 1,070 s each on 16 vCPUs (AMD EPYC, Intel Xeon).", "HSE06 single point, 4 runs (166 atoms): 469 to 972 s each on 16 vCPUs (AMD EPYC, Intel Xeon)."]}